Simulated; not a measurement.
{"title": "β-hydride elimination, on α-cristobalite SiO₂(101) with 4.9 single silanols per nm²: first Al(iBu)₃ binds at O–H and loses iBu as isobutane; and in this step the grafted group's iBu gives a hydrogen to the central atom and leaves", "sort": "β-hydride elimination", "process": "Steps of this sort occur in a precursor's thermal decomposition, as in chemical vapour deposition. These molecules and this surface are one of many combinations that were calculated for comparison, and need not be a working process.", "equation": "O–Al(iBu)₂* → O–AlH(iBu)* + Me₂C=CH₂", "notation": "A star marks what is bound to the surface. The atoms before a grafted atom count the surface's hydrogens that its ligands have taken, and it may be bonded to more. iBu is isobutyl.", "surface": "α-cristobalite SiO₂(101) with 4.9 single silanols per nm², carrying the product of O–H* + Al(iBu)₃ → O–Al(iBu)₂* + isobutane. Its Al atom is bonded to one O and one OH of the face's own", "molecules": ["Al(iBu)₃, triisobutylaluminium (TIBA)"], "series": [{"series": "on α-cristobalite SiO₂(101) with 4.9 single silanols per nm²: first AlL₃ binds at O–H and loses L as HL; and in this step the grafted group's L gives a hydrogen to the central atom and leaves", "what_changes": "the ligand L", "here": "iBu"}], "method": {"slab": "The slab was cut from the bulk crystal, with two sheets of tetrahedra. Its lowest layers are held at the bulk's places, and their cut bonds are capped with H. Its top was annealed with the learned potential PET-MAD-S 1.6, and r²SCAN+rVV10 then chose among several forms. The cell has r²SCAN+rVV10's own lattice constants. For this record DFT relaxed all but the 40 held atoms of the slab's 138 (AlSi₃₂C₈H₃₃O₆₄), in a periodic cell of 12.86 by 12.86 Å at 99° (1.63 nm²) that is 27.5 Å high. Any DFT that went into making the slab beforehand, as for its lattice constants, was done in our DFT code, another plane-wave PAW code.", "dft": "Plane-wave PAW DFT in VASP 6.6.1, with a cutoff of 500 eV, the Γ point alone, Gaussian smearing of 0.01 eV and a dipole correction. Each gas is one molecule in a box, at the same cutoff. The PAW datasets are VASP's Al, C_GW_new, H_GW, O_GW_new and Si, whose projectors are applied in real space on slabs. Structures were converged on r²SCAN+rVV10's own forces, to 0.03 eV/Å unless a doubt says otherwise, by our optimiser, in which a learned potential only chooses the next point. Each energy is then a single point from a fresh start, with its total moment held at a whole number. Where a closed shell on a slab had orbitals that polarise easily, or a narrow gap, a start with opposed moments was tried too, and a triplet if that won, if the gap was narrow or, in r²SCAN+rVV10, if one atom had filled and empty levels close together. A molecule with a small gap was tried at other total moments. Other methods began from r²SCAN+rVV10's moments, and on a slab kept an open shell's total. The lowest state is given, and that search can miss a lower one. The values in HSE06-D3(BJ), rev-vdW-DF2 and RPBE are such single points on r²SCAN+rVV10's structures, and not those methods' own minima or saddles. RPBE has no dispersion term, so can put a state that dispersion binds, as it does a large adsorbed molecule, far too high. Short launches in RPBE start each run, seed its spins, and print the charges of r²SCAN+rVV10's orbitals, which they then hold still. Their energies and forces, of which VASP can warn, aren't used.", "search": "Paths were searched with the potential PET-MAD (PET-MAD-S 1.6, learned from r²SCAN without spin), with D3(BJ) added. From 2 choices of reacting atoms it relaxed 224 poses with the bonds half made, tried to climb from 32 of them to saddles, and drove the bonds from 20 other starts, and found 19 paths, repeats included. A second learned potential made 147 further searches for saddles. 9 of the lowest paths were then tried in DFT. The record gives one that runs downhill from the gas if there is one, and otherwise the lowest, preferring those without side reactions. Each saddle has a negative curvature in DFT, and was followed down on both sides. A lower path, or another reaction altogether, may exist.", "clusters": "A value “on a cluster” is the slab's in HSE06-D3(BJ), plus the named method's less HSE06-D3(BJ)'s on C5H17AlO2Si, which is cut from each structure around the reacting atoms, with H on its 5 cut bonds. A gas is its own cluster. Those runs are PySCF's, all-electron and scalar-relativistic (X2C), with density fitting and no counterpoise correction. The functionals are in x2c-TZVPPall with added diffuse functions, and the VV10 and rVV10 terms are evaluated on densities that were converged without them. CCSD(T) is on restricted Hartree–Fock orbitals in x2c-TZVPPall, with a frozen core, and without the empty natural orbitals that MP2 and HSE06 hardly fill. MP2 adds those orbitals and the step to x2c-QZVPPall with diffuse functions, without extrapolating. Whatever the cluster leaves out, such as most of a molecule's binding by dispersion, stays the hybrid's. As a test of the cut, the change from r²SCAN+rVV10 to HSE06-D3(BJ) in the barrier differs by 0.01 eV between cluster and slab, or 0% of that value. In six other cases, ωB97M-V's values on a cluster lay a mean 0.07 eV (6%) from its values on the whole slab in our DFT code, mostly binding more, and 0.19 eV (25%) for one adsorption.", "zero_point_terms": "They are harmonic, from the vibrations of 20 atoms at and around the reacting bonds, with all the others held. Each is for r²SCAN+rVV10's own states, and needn't suit a method whose value is between others. DFT's are from central differences of 0.03 Å, which soften the turning of an X–H, so that a free H₂'s or HF's reads up to about 200i cm⁻¹. "}, "known_errors": ["This sort of step hasn't been checked against measurements. Where 17 of our saddles' energies from the gas were set against experiments, mostly for small molecules on silicon and metals, r²SCAN+rVV10 was off by 0.38 eV on average (70% of their mean size), and too low in 16. On the same structures the error was 0.30 eV (55%) in rev-vdW-DF2, 0.28 eV (51%) in RPBE. These checks, and any counts of repeated searches, are from calculations in our DFT code, another code. On our DFT code's structures for 81 cases, VASP's barriers and energies differed from that code's by a mean 0.016 eV in r²SCAN+rVV10 (1.4% of their mean size), by 0.009 eV or less in HSE06-D3(BJ) and RPBE (under 1%), and by 0.031 eV in rev-vdW-DF2 (3%). In the 38 quickest of 64 cases that were repeated whole, r²SCAN+rVV10's values differed by a median 0.013 eV (1%). But three of those searches ended with another path or site, and had values up to fourfold, or 1.5 eV, apart.", "In 97 random steps of this kind, searched with one potential, a second search with twice the tries found a path more than 0.1 eV lower, or one with no barrier, in 16, where barriers averaged 0.9 eV. Three slower ones hadn't ended, and neither search can find a mechanism that wasn't among its routes.", "In our DFT code, a finer k-mesh moved barriers and reaction energies by under 0.01 eV on average (under 1%), and by 0.17 eV at most.", "Energies are electronic ones, extrapolated to no smearing, with no zero-point, thermal or entropy terms and no spin–orbit coupling. They hold for this slab and coverage, and the slab's size wasn't varied for this case."], "doubts": ["Some of these results are doubtful; see the notes after them."], "reacting_bonds": {"site_and_mechanism": "from a CH bonded to three C", "bonds_to_form": ["Al112–H120"], "bonds_to_break": ["C114–H120"], "bonds_free_to_break_or_stay": ["Al112–C116"]}, "outcome": "One saddle was found on the path. The path's largest rise is from the surface before the step to the products apart.", "values": [{"quantity": "barrier", "definition": "The energy of the saddle less that of the surface before the step.", "eV": {"r²SCAN+rVV10": 1.71, "CCSD(T) on a cluster": 2.0, "HSE06-D3(BJ)": 1.8, "rev-vdW-DF2": 1.62, "RPBE": 1.62, "ωB97M-V on a cluster": 1.93}, "agreement": "The slab's 3 methods with dispersion span 0.18 eV, or 11% of r²SCAN+rVV10's value.", "zero_point_term_to_add_eV": {"r²SCAN+rVV10": -0.16}}, {"quantity": "reverse barrier", "definition": "The energy of the saddle less that of the path's end.", "eV": {"r²SCAN+rVV10": 0.51, "CCSD(T) on a cluster": 0.72, "HSE06-D3(BJ)": 0.58, "rev-vdW-DF2": 0.53, "RPBE": 0.59, "ωB97M-V on a cluster": 0.68}, "agreement": "The slab's 3 methods with dispersion span 0.07 eV, or 14% of r²SCAN+rVV10's value.", "zero_point_term_to_add_eV": {"r²SCAN+rVV10": -0.01}}, {"quantity": "largest rise", "definition": "Each method's own largest rise from one state to a later one, between the reactants and the products, among the states that it calculated. In r²SCAN+rVV10 it's from the surface before the step to the products apart.", "eV": {"r²SCAN+rVV10": 2.11, "CCSD(T) on a cluster": 2.02, "HSE06-D3(BJ)": 2.05, "rev-vdW-DF2": 1.87, "RPBE": 1.62, "ωB97M-V on a cluster": 2.05}, "agreement": "The slab's 3 methods with dispersion span 0.24 eV, or 11% of r²SCAN+rVV10's value.", "zero_point_term_to_add_eV": {"r²SCAN+rVV10": -0.21}}, {"quantity": "reaction energy", "definition": "The energy of the products apart less that of the surface before the step. It's negative where the step releases energy. The surface after was relaxed from this path's end, and may not be in its lowest form.", "eV": {"r²SCAN+rVV10": 2.11, "CCSD(T) on a cluster": 2.02, "HSE06-D3(BJ)": 2.05, "rev-vdW-DF2": 1.87, "RPBE": 1.17, "ωB97M-V on a cluster": 2.05}, "agreement": "The slab's 3 methods with dispersion agree on the sign, and span 0.24 eV, or 11% of r²SCAN+rVV10's value. RPBE, without dispersion, has the same sign as r²SCAN+rVV10.", "zero_point_term_to_add_eV": {"r²SCAN+rVV10": -0.21}}, {"quantity": "reaction energy to the lowest product found", "definition": "The same equation's energy, to the lowest product of a separate search over sites and conformers, which a learned potential proposed and DFT relaxed. No path to that product was calculated. This case's series take this value. Its route or site, before it relaxed: from a CH bonded to three C. In it Al112 is bonded to H120, O98, C129 and O104; H120 is bonded to Al112.", "eV": {"r²SCAN+rVV10": 1.24, "HSE06-D3(BJ)": 1.29, "rev-vdW-DF2": 1.13, "RPBE": 0.56}, "agreement": "The slab's 3 methods with dispersion agree on the sign, and span 0.16 eV, or 13% of r²SCAN+rVV10's value. RPBE, without dispersion, has the same sign as r²SCAN+rVV10."}, {"quantity": "reaction energy before anything leaves", "definition": "The energy of the path's end less that of the surface before the step.", "eV": {"r²SCAN+rVV10": 1.2, "CCSD(T) on a cluster": 1.29, "HSE06-D3(BJ)": 1.22, "rev-vdW-DF2": 1.09, "RPBE": 1.04, "ωB97M-V on a cluster": 1.25}, "agreement": "The slab's 3 methods with dispersion agree on the sign, and span 0.13 eV, or 11% of r²SCAN+rVV10's value. RPBE, without dispersion, has the same sign as r²SCAN+rVV10.", "zero_point_term_to_add_eV": {"r²SCAN+rVV10": -0.15}}, {"quantity": "desorption energy of what leaves", "definition": "The energy of the products apart less that of the path's end. It includes the surface's relaxation afterwards, and no barrier to it was searched for.", "eV": {"r²SCAN+rVV10": 0.91, "CCSD(T) on a cluster": 0.73, "HSE06-D3(BJ)": 0.83, "rev-vdW-DF2": 0.78, "RPBE": 0.13, "ωB97M-V on a cluster": 0.79}, "agreement": "The slab's 3 methods with dispersion agree on the sign, and span 0.13 eV, or 14% of r²SCAN+rVV10's value. RPBE, without dispersion, has the same sign as r²SCAN+rVV10.", "zero_point_term_to_add_eV": {"r²SCAN+rVV10": -0.06}}], "rate_constants": {"about": "log₁₀ of rates in s⁻¹ over one saddle at one site, by harmonic transition-state theory. Each takes its method's energies, and r²SCAN+rVV10's quantum vibrations of the atoms that the zero-point terms cover, with those under 50 cm⁻¹ raised to that. The spread is that of the methods with dispersion. It isn't the whole error, since tunnelling, other paths, anharmonic motion and the other atoms' entropy are left out. None is given where a barrier is too low for the theory, or from a molecule that the method binds by under 3kT. They haven't been checked against measurements, and aren't rates of growth or etching.", "tables": [{"of": "From the surface before the step over the saddle. The products lie above this saddle, so the whole step can be far slower.", "rates": [{"celsius": 100, "log10_per_second": {"r²SCAN+rVV10": -7.9, "CCSD(T) on a cluster": -11.9, "HSE06-D3(BJ)": -9.1, "rev-vdW-DF2": -6.7, "RPBE": -6.8, "ωB97M-V on a cluster": -10.9}, "spread_in_decades": 5.2}, {"celsius": 200, "log10_per_second": {"r²SCAN+rVV10": -3.4, "CCSD(T) on a cluster": -6.5, "HSE06-D3(BJ)": -4.3, "rev-vdW-DF2": -2.4, "RPBE": -2.5, "ωB97M-V on a cluster": -5.7}, "spread_in_decades": 4.1}, {"celsius": 300, "log10_per_second": {"r²SCAN+rVV10": -0.4, "CCSD(T) on a cluster": -3.0, "HSE06-D3(BJ)": -1.2, "rev-vdW-DF2": 0.4, "RPBE": 0.4, "ωB97M-V on a cluster": -2.3}, "spread_in_decades": 3.4}, {"celsius": 400, "log10_per_second": {"r²SCAN+rVV10": 1.7, "CCSD(T) on a cluster": -0.5, "HSE06-D3(BJ)": 1.1, "rev-vdW-DF2": 2.4, "RPBE": 2.4, "ωB97M-V on a cluster": 0.1}, "spread_in_decades": 2.9}]}, {"of": "Backwards from the path's end over the saddle. The molecule can desorb instead, so this doesn't rank gases by how readily they react.", "rates": [{"celsius": 100, "log10_per_second": {"r²SCAN+rVV10": 5.4, "CCSD(T) on a cluster": 2.6, "HSE06-D3(BJ)": 4.5, "rev-vdW-DF2": 5.1, "RPBE": null, "ωB97M-V on a cluster": 3.2}, "spread_in_decades": 2.8}, {"celsius": 200, "log10_per_second": {"r²SCAN+rVV10": 6.8, "CCSD(T) on a cluster": 4.6, "HSE06-D3(BJ)": 6.1, "rev-vdW-DF2": 6.6, "RPBE": null, "ωB97M-V on a cluster": 5.1}, "spread_in_decades": 2.2}, {"celsius": 300, "log10_per_second": {"r²SCAN+rVV10": 7.8, "CCSD(T) on a cluster": 6.0, "HSE06-D3(BJ)": 7.2, "rev-vdW-DF2": 7.6, "RPBE": null, "ωB97M-V on a cluster": 6.3}, "spread_in_decades": 1.8}, {"celsius": 400, "log10_per_second": {"r²SCAN+rVV10": 8.4, "CCSD(T) on a cluster": 6.9, "HSE06-D3(BJ)": 7.9, "rev-vdW-DF2": 8.3, "RPBE": null, "ωB97M-V on a cluster": 7.2}, "spread_in_decades": 1.5}]}]}, "notes": ["Where two minima follow each other on the path, the saddle between them wasn't located. They can differ in conformation or in bonding.", "HSE06-D3(BJ)'s exact exchange is on VASP's coarser grid (PRECFOCK = Fast). "], "states": {"about": "All of these are r²SCAN+rVV10's, unless a key names another method. An atom's number is its place in the cell, and a bonded neighbour is any atom within about 1.3 times the sum of the covalent radii, which at a saddle can be a mere contact. Energies count from the surface before the step, with any arriving gas far away. An imaginary wavenumber is from DFT's curvature along a direction that the optimiser's model gave, so its size is roughly a lower limit. Stiff vibrations are the harmonic ones above 1300 cm⁻¹, of the atoms around the reacting bonds alone. A slab's gap and edges are those of the whole thin slab at its k-points, surface states and underside included, so they aren't the material's own. Where a molecule has no bound empty level, its LUMO is a state of its box. The dipole is the whole cell's, and is positive where its positive end is on top. Bader's charges are from VASP's smooth valence density, in basins that critic2 found, and in tests lay up to 0.23 e from those of our DFT code (about 6% of Si's, and 10% of H's). ", "in_order": [{"state": "the surface before the step", "is": "a minimum", "energy_eV": 0.0, "lengths_Å": {"Al112–H120": 3.17, "C114–H120": 1.1, "Al112–C116": 1.97}, "bonded_neighbours_Å": {"Al112": "O98 1.75, O104 2.01, C129 1.97, C116 1.97", "C114": "H120 1.10, C113 1.53, C115 1.53, C116 1.54", "C116": "H125 1.10, H124 1.11, C114 1.54, Al112 1.97", "H120": "C114 1.10"}, "bader_charges_e": {"Al112": 2.35, "C114": 0.16, "C116": -0.61, "H120": -0.09}, "gap_eV": {"r²SCAN+rVV10": 4.27, "HSE06-D3(BJ)": 5.1}, "band_edges_from_the_vacuum_eV": {"r²SCAN+rVV10": {"highest_filled": -5.92, "lowest_empty": -1.65}, "HSE06-D3(BJ)": {"highest_filled": -6.52, "lowest_empty": -1.42}}, "dipole_e_Å": -0.13}, {"state": "the path's start", "is": "a minimum", "energy_eV": 0.0, "lengths_Å": {"Al112–H120": 3.18, "C114–H120": 1.1, "Al112–C116": 1.97}}, {"state": "intermediate 1", "is": "a minimum", "energy_eV": 0.62, "lengths_Å": {"Al112–H120": 3.04, "C114–H120": 1.1, "Al112–C116": 1.96}, "other_bonds_since_the_reactants": "O104–Al112 parted"}, {"state": "the saddle", "is": "a saddle", "energy_eV": 1.71, "lengths_Å": {"Al112–H120": 1.69, "C114–H120": 1.71, "Al112–C116": 2.05}, "angles_deg": {"C114–H120–Al112": 87, "C116–Al112–H120": 84}, "imaginary_wavenumber_per_cm": 606, "bonded_neighbours_Å": {"Al112": "H120 1.69, O98 1.75, C129 1.96, C116 2.05, C114 2.34", "C114": "C116 1.43, C113 1.50, C115 1.50, Al112 2.34", "C116": "H125 1.09, H124 1.09, C114 1.43, Al112 2.05", "H120": "Al112 1.69"}, "bader_charges_e": {"Al112": 2.32, "C114": -0.08, "C116": -0.48, "H120": -0.53}, "gap_eV": {"r²SCAN+rVV10": 4.05, "HSE06-D3(BJ)": 4.9}, "dipole_e_Å": 0.45, "other_bonds_since_the_reactants": "O104–Al112 parted"}, {"state": "the path's end", "is": "a minimum", "energy_eV": 1.2, "lengths_Å": {"Al112–H120": 1.6, "C114–H120": 2.77, "Al112–C116": 2.32}, "bonded_neighbours_Å": {"Al112": "H120 1.60, O98 1.75, C129 1.96, C116 2.32", "C114": "C116 1.36, C113 1.49, C115 1.49", "C116": "H125 1.09, H124 1.09, C114 1.36, Al112 2.32", "H120": "Al112 1.60"}, "bader_charges_e": {"Al112": 2.3, "C114": -0.17, "C116": -0.23, "H120": -0.71}, "gap_eV": {"r²SCAN+rVV10": 3.95, "HSE06-D3(BJ)": 4.91}, "dipole_e_Å": 0.57, "other_bonds_since_the_reactants": "O104–Al112 parted"}, {"state": "the surface after the step", "is": "a minimum", "lengths_Å": {"Al112–H120": 1.59}, "stiff_vibrations_per_cm": [1410, 1909, 2969, 3010, 3636], "bonded_neighbours_Å": {"Al112": "H120 1.59, O98 1.72, C129 1.94", "H120": "Al112 1.59"}, "bader_charges_e": {"Al112": 2.27, "H120": -0.71}, "gap_eV": {"r²SCAN+rVV10": 5.29, "HSE06-D3(BJ)": 6.08}, "band_edges_from_the_vacuum_eV": {"r²SCAN+rVV10": {"highest_filled": -6.86, "lowest_empty": -1.57}, "HSE06-D3(BJ)": {"highest_filled": -7.46, "lowest_empty": -1.38}}, "dipole_e_Å": 0.06, "other_bonds_since_the_reactants": "O104–Al112 parted"}, {"state": "the leaving gas", "is": "a molecule of C₄H₈", "bonded_neighbours_Å": {"C114": "C116 1.33, C113 1.50, C115 1.50", "C116": "H125 1.09, H124 1.09, C114 1.33"}, "bader_charges_e": {"C114": -0.18, "C116": 0.08}, "homo_lumo_gap_eV": {"r²SCAN+rVV10": 5.77, "HSE06-D3(BJ)": 6.17}}]}, "structures": {"about": "Positions in Å of the reacting groups and the atoms that hold them, with the vacuum along +z. The slab is periodic in its plane, so two bonded atoms may be printed a cell apart. The minima and saddles are r²SCAN+rVV10's.", "the path's start": "O98 1.62 11.29 13.83; O104 4.57 11.36 14.02; Al112 2.86 11.36 15.08; C113 5.25 12.95 16.88; C114 3.80 13.31 17.17; C115 3.71 14.73 17.73; C116 2.92 13.14 15.92; H117 5.89 13.12 17.75; H118 5.36 11.90 16.59; H119 5.65 13.56 16.06; H120 3.43 12.62 17.94; H121 2.68 15.00 17.97; H122 4.08 15.45 16.99; H123 4.31 14.85 18.64; H124 3.25 13.89 15.18; H125 1.89 13.41 16.21; C129 3.09 9.71 16.12", "the saddle": "O98 1.27 11.41 13.81; O104 5.04 11.62 14.26; Al112 1.38 10.85 15.46; C113 3.40 13.31 16.37; C114 2.51 12.26 16.95; C115 3.03 11.54 18.16; C116 1.09 12.38 16.78; H117 4.44 12.97 16.28; H118 3.06 13.67 15.40; H119 3.37 14.16 17.06; H120 3.00 11.00 15.90; H121 2.41 10.69 18.42; H122 2.98 12.25 19.00; H123 4.06 11.22 18.03; H124 0.74 13.28 16.29; H125 0.47 12.02 17.60; C129 0.64 9.12 16.00", "the path's end": "O98 1.28 11.33 13.85; O104 5.05 11.67 14.29; Al112 1.69 10.57 15.38; C113 3.28 13.44 16.57; C114 2.39 12.44 17.19; C115 2.98 11.60 18.28; C116 1.09 12.29 16.83; H117 4.17 12.96 16.15; H118 2.79 14.03 15.79; H119 3.64 14.13 17.35; H120 3.27 10.40 15.55; H121 2.30 10.83 18.64; H122 3.24 12.26 19.12; H123 3.91 11.14 17.94; H124 0.63 12.98 16.12; H125 0.42 11.65 17.40; C129 0.59 9.10 16.05"}, "notes_on_the_results": {"doubts": ["Intermediate 1 lies 0.62 eV above the path's start. No path up to it was converged, so a higher saddle may lie there.", "This path's product lies 0.9 eV above the lowest that was found in r²SCAN+rVV10, so the rise to it is this path's alone, and the step's may be far lower."]}, "run_times": ["search for the lowest product with the learned potential PET-MAD and D3(BJ), 2 runs (138 to 152 atoms): 419 to 1,120 s each on 16 vCPUs (AMD EPYC, Intel Xeon).", "first guesses at the step's saddles with the learned potential PET-MAD and D3(BJ), 2 runs (138 to 152 atoms): 442 to 683 s each on 16 vCPUs (AMD EPYC, Intel Xeon).", "relaxations with a learned potential, and not DFT, 2 runs (126 to 138 atoms): 18 to 55 s each on one shared H100.", "checks of the proposed structures with the learned potential PET-MAD and D3(BJ), 3 runs (138 to 152 atoms): 75 to 179 s each on 8 vCPUs (AMD EPYC, Intel Xeon).", "search for the step's paths with the learned potential PET-MAD and D3(BJ) (138 atoms): 3,745 s on 16 vCPUs (AMD EPYC).", "searches for saddles and their ends with a learned potential, and not DFT, 3 runs (138 atoms): 12 to 135 s each on one shared H100.", "single points of a molecule or a capped cluster in HSE06-D3(BJ), ωB97M-V, r²SCAN+rVV10, in a triple-zeta basis, in PySCF, 5 runs (12 to 26 atoms): 102 to 353 s each on 8 vCPUs (AMD EPYC).", "CCSD(T) of a molecule or a capped cluster in a triple-zeta basis, with MP2 in a quadruple-zeta one, in PySCF, 3 runs (26 atoms): 890 to 1,100 s each on 16 vCPUs (AMD EPYC).", "CCSD(T) of a molecule or a capped cluster in a triple-zeta basis, with MP2 in a quadruple-zeta one, in PySCF, 2 runs (12 to 14 atoms): 61 to 122 s each on 8 vCPUs (AMD EPYC)."]}